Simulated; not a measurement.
{"formula": "Sc3HfCu2", "space_group": "P4/mmm", "property": "electric field gradients and quadrupole couplings", "method": {"name": "r²SCAN", "program": "dft", "known_error": "These runs use the DFT code's usual PAW data, as the ground state did."}, "notes": ["The gradients are for atoms at rest. Vzz is the tensor's principal value of largest size. A coupling is the size of eQVzz/h, for the isotope's tabulated quadrupole moment Q (Stone, IAEA, INDC(NDS)-0833, 2021). A site's number counts its element's sites in the structure's order.", "Spin–orbit coupling is left out, which can move the gradients at and beside Hf. In our tests it moved some heavy elements' by next to nothing, and Bi's in Bi₂Se₃ by over half.", "The gradients are those of the magnetic state, whose order, uneven filling of the orbitals or slight distortion can give a site a gradient or an asymmetry that the structure's symmetry forbids. Where it makes a site's atoms differ, the largest is given. An NQR line leaves out the hyperfine field of that order, which would split it."], "caution": "Some of these results are doubtful; see the notes after them.", "structure": {"cell": {"a": 3.213, "c": 11.052}, "sites": [["Sc", "1a", 0, 0, 0], ["Sc", "2g", 0, 0, 0.2966], ["Hf", "1d", 0.5, 0.5, 0.5], ["Cu", "2h", 0.5, 0.5, 0.1465]], "relaxed_in": "r²SCAN", "starting_structure": "a calculated one from the Alexandria database"}, "values": {"sites": {"Sc1": {"Vzz_1e21_V_per_m2": 0.42, "asymmetry": 0.0, "isotope": "45Sc", "quadrupole_coupling_size_MHz": 2.23, "highest_NQR_line_MHz": 0.477}, "Sc2": {"Vzz_1e21_V_per_m2": -0.58, "asymmetry": 0.0, "isotope": "45Sc", "quadrupole_coupling_size_MHz": 3.09, "highest_NQR_line_MHz": 0.663}, "Hf": {"Vzz_1e21_V_per_m2": 5.62, "asymmetry": 0.0, "isotope": "177Hf", "quadrupole_coupling_size_MHz": 458, "highest_NQR_line_MHz": 98.1}, "Cu": {"Vzz_1e21_V_per_m2": -0.45, "asymmetry": 0.0, "Vzz_axis": "along c", "isotope": "63Cu", "quadrupole_coupling_size_MHz": 2.39, "highest_NQR_line_MHz": 1.2}}}, "ground_state": {"method": "r²SCAN", "program": "dft", "energy_above_hull_meV_per_atom": 46, "magnetic_order": "antiferromagnetic", "kind_of_order_is_decided_in_this_method": false}, "notes_on_the_results": {"notes": ["By Löwdin's projections in the DFT code, Cu's d orbitals hold 9.69 electrons, and dxy + dx²−y² − (dxz + dyz)/2 − dz² is 0.00, with z along the axis of Vzz. These counts move charge from anions to cations, so they compare only between sites with like neighbours, and to about 0.03 electron. A positive imbalance makes Vzz more positive, but uneven p orbitals, which aren't counted, often outweigh it.", "At Sc1, Sc2 and Hf, a coarser mesh of k-points may change the gradient by up to a quarter, or by 0.04 × 10²¹ V/m² where it is small.", "The remaining notes are on the crystal's structure and ground state.", "The magnetic order is undecided, since the lowest states are too close to rank with confidence. DFT often gives a metal weak moments that the real one lacks, so this one's may not be real."]}, "run_times": {"this_property": ["r²SCAN single point with electric field gradients (12 atoms, 784 k-points, spin-polarised): 7.8 min on 4 vCPUs (Intel Xeon).", "r²SCAN single point with electric field gradients on a coarser k-mesh as a check (12 atoms, 384 k-points, spin-polarised): 5.1 min on 4 vCPUs (Intel Xeon).", "r²SCAN single point, 2 runs (12 atoms, 384 k-points, spin-polarised): 34 to 46 s each on 16 vCPUs.", "Together these used 73 vCPU-minutes."]}}